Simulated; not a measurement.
{"formula": "KTlHg2Cl8", "space_group": "P-1", "property": "electric field gradients and quadrupole couplings", "method": {"name": "r²SCAN+rVV10", "program": "dft", "known_error": "These runs use's own PAW data, which differ from the ground state's."}, "notes": ["The gradients are for atoms at rest. Vzz is the tensor's principal value of largest size. A coupling is the size of eQVzz/h, for the isotope's tabulated quadrupole moment Q (Stone, IAEA, INDC(NDS)-0833, 2021). A site's number counts its element's sites in the structure's order.", "Spin–orbit coupling is left out, which can move the gradients at and beside Tl and Hg. In our tests it moved some heavy elements' by next to nothing, and Bi's in Bi₂Se₃ by over half.", "We haven't compared a gradient at Tl and Hg with measurement, so the known error doesn't cover it.", "The remaining notes are on the crystal's structure and ground state.", "The gap of a halide in r²SCAN+rVV10 is typically 25 to 35% too narrow, by our tests."], "values": {"sites": {"K": {"Vzz_1e21_V_per_m2": -2.0, "asymmetry": 0.3, "isotope": "39K", "quadrupole_coupling_size_MHz": 2.91, "highest_NQR_line_MHz": 1.48}, "Tl": {"Vzz_1e21_V_per_m2": 37.0, "asymmetry": 0.6}, "Hg": {"Vzz_1e21_V_per_m2": -47.4, "asymmetry": 0.32, "Vzz_axis": "towards a neighbouring Cl", "isotope": "201Hg", "quadrupole_coupling_size_MHz": 444, "highest_NQR_line_MHz": 226}, "Cl1": {"Vzz_1e21_V_per_m2": 21.3, "asymmetry": 0.08, "isotope": "35Cl", "quadrupole_coupling_size_MHz": 42.1, "highest_NQR_line_MHz": 21.1}, "Cl2": {"Vzz_1e21_V_per_m2": 20.0, "asymmetry": 0.62, "isotope": "35Cl", "quadrupole_coupling_size_MHz": 39.5, "highest_NQR_line_MHz": 20.9}, "Cl3": {"Vzz_1e21_V_per_m2": 13.4, "asymmetry": 0.39, "isotope": "35Cl", "quadrupole_coupling_size_MHz": 26.5, "highest_NQR_line_MHz": 13.6}, "Cl4": {"Vzz_1e21_V_per_m2": 21.3, "asymmetry": 0.25, "isotope": "35Cl", "quadrupole_coupling_size_MHz": 42.0, "highest_NQR_line_MHz": 21.2}}}, "structure": {"cell": {"a": 6.428, "b": 6.591, "c": 8.413, "alpha": 83.89, "beta": 73.73, "gamma": 90.05}, "sites": [["K", "1a", 0, 0, 0], ["Tl", "1b", 0, 0, 0.5], ["Hg", "2i", 0.4664, 0.4986, 0.2507], ["Cl", "2i", 0.211, 0.8279, 0.6779], ["Cl", "2i", 0.2343, 0.359, 0.5086], ["Cl", "2i", 0.2892, 0.8967, 0.2384], ["Cl", "2i", 0.2502, 0.4079, 0.9924]], "relaxed_in": "r²SCAN+rVV10", "starting_structure": "a calculated one from the Alexandria database"}, "ground_state": {"method": "r²SCAN+rVV10", "program": "dft", "energy_above_hull_meV_per_atom": 40, "magnetic_order": "none"}, "run_times": {"this_property": ["r²SCAN+rVV10 single point with electric field gradients (12 atoms, 120 k-points): 24 s on 4 vCPUs (Intel Xeon)."]}}